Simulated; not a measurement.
{"formula": "Ba2YCu3O7", "space_group": "Pmmm", "property": "sound speeds, the Debye temperature, and rough estimates of the thermal conductivity", "method": {"name": "Christoffel's equation for sound, starting from the crystal as relaxed in revPBE+D3", "program": "dft", "run_in": "revPBE+D3", "by_quantity": ["Debye temperature, longitudinal speed of sound, transverse speed of sound: revPBE+D3, from the elastic constants"], "in_general": "The elastic constants, from strained cells in the ground state's own method, give the speeds and the Debye temperature. Cahill's model gives the conductivity of a glass, and Slack's formula a rough one for the crystal, with no scattering calculated and the anharmonicity guessed from Poisson's ratio. In our test on 51 measured crystals, with r²SCAN's elastic constants, Slack's was typically off by a factor of 2.6, either way. The ground state's own program gives the stresses. Our own scripts fit the elastic constants to them, and apply the published formulas."}, "values": {"longitudinal_sound_speed_of_a_polycrystal_in_km/s": 5.52, "shear_sound_speed_of_a_polycrystal_in_km/s": 3.03, "Debye_mean_of_the_sound_speeds_in_km/s": 3.34, "highest_sound_speed_in_any_direction_in_km/s": 6.36, "lowest_sound_speed_in_any_direction_in_km/s": 2.58, "acoustic_impedance_of_a_polycrystal_in_MRayl": 35.4, "Debye_temperature_from_the_elastic_constants_in_K": 420, "least_lattice_thermal_conductivity_at_300_K_by_Cahill's_model_in_W/(m_K)": 1.01, "lattice_thermal_conductivity_at_300_K_by_Slack's_formula_in_W/(m_K)": null}, "structure": {"cell": {"a": 3.806, "b": 3.903, "c": 11.611}, "sites": [["Ba", "2q", 0, 0, 0.3188], ["Y", "1a", 0, 0, 0], ["Cu", "1h", 0.5, 0.5, 0.5], ["Cu", "2t", 0.5, 0.5, 0.1466], ["O", "1d", 0.5, 0, 0.5], ["O", "2r", 0, 0.5, 0.1206], ["O", "2s", 0.5, 0, 0.1225], ["O", "2t", 0.5, 0.5, 0.3382]], "relaxed_in": "revPBE+D3", "starting_structure": "a measured one from the Crystallography Open Database"}, "notes_on_the_results": {"notes": ["Sound, from the elastic constants by the DFT code's revPBE+D3: in a polycrystal 5.52 km/s lengthwise and 3.03 in shear, from a bulk modulus of 117 GPa, a shear modulus of 58.7 GPa and a density of 6.41 g/cm³. Its acoustic impedance is 35.4 MRayl.", "The three waves' speeds in km/s are 5.86, 3.66 and 2.58 along a; 6.09, 3.66 and 2.84 along b; 4.93, 2.84 and 2.58 along c. Over all directions they range from 2.58 to 6.36.", "Debye temperature: 420 K, from a mean speed of 3.34 km/s, which is over the single crystal's directions and weights the slowest waves most.", "Cahill's model gives 1.01 W/(m K) at 300 K for the conductivity that its lattice would have as a glass, which is roughly the least that it could have.", "In revPBE+D3 it is a metal, whose electrons carry and scatter heat, so Slack's estimate is left out."]}, "run_times": {"this_calculation": ["revPBE+D3 relaxation in a fixed cell for the elastic constants, 6 runs (13 atoms, 1,836 k-points): from 2.5 min (7 steps) to 6.1 min (6 steps) on 16 vCPUs, summing to 22 min."]}}